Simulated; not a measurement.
{"formula": "HfRhSn", "space_group": "P-62c", "property": "Mössbauer parameters", "of": {"nucleus": "119Sn"}, "method": {"name": "r²SCAN", "program": "dft", "known_error": "In our tests its isomer shifts missed 27 measured ones by 0.12 mm/s on average, and its splittings were typically a quarter off, and too large for tin(II)."}, "notes": ["The parameters are for atoms at rest. Velocities are for the γ ray of 23.87 keV. The splitting has the sign of eQVzz, for the excited level's tabulated quadrupole moment Q of −132 mb (Stone, IAEA, INDC(NDS)-0833, 2021).", "The isomer shift is against CaSnO₃ or SnO₂, from the density at the nucleus by a straight line that is fitted to the measured shifts of 27 sites. How well it ranks similar crystals hasn't been tested.", "Spin–orbit coupling is left out, which can move the gradients at and beside Hf and Sn. In our tests it moved some heavy elements' by next to nothing, and Bi's in Bi₂Se₃ by over half.", "Where the asymmetry is near 1, the signs and Vzz's axis say little."], "values": {"sites": {"Sn": {"isomer_shift_mm_per_s": 1.48, "quadrupole_splitting_mm_per_s": -0.62, "Vzz_1e21_V_per_m2": 6.55, "asymmetry": 0.93, "Vzz_axis": "at 48° to its shortest bond (to Rh)"}}}, "structure": {"cell": {"a": 7.329, "c": 7.216}, "sites": [["Hf", "6h", 0.018, 0.406, 0.25], ["Rh", "2b", 0, 0, 0.25], ["Rh", "4f", "1/3", "2/3", 0.5373], ["Sn", "6g", 0.7295, 0, 0]], "relaxed_in": "r²SCAN", "starting_structure": "a calculated one from the Materials Project"}, "ground_state": {"method": "r²SCAN", "program": "dft", "energy_above_hull_meV_per_atom": 0, "magnetic_order": "none"}, "notes_on_the_results": {"notes": ["By Löwdin's projections, Sn's valence shell holds 1.27 s and 2.99 p electrons, of which the p orbital along the axis of Vzz holds 0.95 electrons, and the two across it 1.02 each on average. These counts move charge from anions to cations, so they compare only between sites with like neighbours, and to about 0.03 electron. In our tests an imbalance of under 0.2 electron followed the gradient poorly. In a few test crystals an s electron was worth about +3.6 mm/s of shift, and a p electron −0.4."]}, "run_times": {"this_property": ["r²SCAN single point with electric field gradients (18 atoms, 9×9×9 k-mesh): 41 s on 16 vCPUs (AMD EPYC).", "r²SCAN single point with electric field gradients (18 atoms, 7×7×7 k-mesh): 85 s on 4 vCPUs (AMD EPYC).", "r²SCAN single point (18 atoms, 7×7×7 k-mesh): 1.8 min on 4 vCPUs (AMD EPYC).", "Together these used 24 vCPU-minutes."]}}